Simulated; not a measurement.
{"material": "Fm-3m TaC(100) on P4₁32 Nb₃Al₂C(100)", "family": "joints between two conductors", "design": {"substrate": "Nb3Al2C", "film": "TaC", "fit": 1}, "method": "One abrupt interface between two stoichiometric slabs in vacuum, at 0 K, with the film strained to the substrate. Indices are on the axes of each space group's standard setting. Each crystal was relaxed beforehand in r²SCAN+rVV10 in VASP. The learned potential PET-MAD ranked its faces and endings, and with D3 chose the arrangement, and but for magnetic metals and some other magnets set the film's thinning and inner displacements and each slab's far face, which DFT holds as they are. r²SCAN+rVV10 in our DFT code (PAW, 480 eV, dipole correction) relaxed up to 6 Å on each side of the interface, and the same atoms of each slab alone, for up to three pairs of endings. The values are those of the pair with the highest work of separation less the cost of its two cuts, which is the potential's less what the bare slabs gain in DFT.", "check_against_measurements": {"summary": "The works were compared with published values for 30 pairs. The 6 pairs of solid elements, whose values rest on estimated surface energies, were 0.27 J/m² off (root mean square), but the 24 of a metal on a carbide, nitride or boride, mostly measured as liquid drops and then raised by 28% (the median by which the solid metals' calculated surface energies exceed their liquids' measured surface tensions), were 1.3 J/m² too high on average, and their differences hardly beat predicting none (1.15 against 1.26 J/m²). The work functions of 41 faces, nearly all of elements, were 0.31 eV off, and 0.11 eV too low on average. Works between other compounds, and the distance, are unchecked. About a fifth of the library was added after this comparison: most of its magnets, ordered alloys and semimetals, every crystal of over 24 atoms, and those with Pr, Nd or a noble gas.", "properties": {"work of separation": {"bar": "missed, with an error in a change of 1.18 J/m², against a bar of 0.45 and 1.44 for predicting no change", "least_change_taken_as_resolved": "1.45 J/m²"}, "contact potential": {"bar": "missed, with an error in a change of 0.41 eV, against a bar of 0.30 and 0.82 for predicting no change", "least_change_taken_as_resolved": "0.45 eV"}}}, "warnings": ["Nothing tests how far the two crystals would react in time, or whether this interface could be grown. Other faces, endings or oxygen contents can give very different values."], "substrate": {"formula": "Nb3Al2C", "space_group": "P4_132", "lattice_lengths_A": [7.081, 7.081, 7.081], "face": "(100)", "cells_in_the_ending": 1, "outer_planes_before_relaxing": "NbAl, NbC at 0.6 Å, NbAl at 1.0 Å, NbAl at 1.9 Å", "on_the_relaxed_bare_face": "each element's outermost atom lies at a depth of 0.0 Å for Nb, 0.1 Å for Al and 0.5 Å for C", "bare_work_function_eV": 3.97}, "film": {"formula": "TaC", "space_group": "Fm-3m", "lattice_lengths_A": [4.455, 4.455, 4.455], "face": "(100)", "cells_in_the_ending": 1, "outer_planes_before_relaxing": "TaC, TaC at 2.2 Å", "on_the_relaxed_bare_face": "each element's outermost atom lies at a depth of 0.0 Å for C and 0.2 Å for Ta", "note": "The lattice lengths are the unstrained crystal's, and the bare levels the strained film's.", "bare_work_function_eV": 3.61}, "fit": "5 cells of TaC(100) on 1 of Nb₃Al₂C(100), with [031] along [010], in 50.1 Å² and 102 atoms; the film is strained by +0.5% and +0.5% in the plane and +0.1% along its normal", "values": {"work_of_separation_J_per_m2": 3.27, "shortest_distance_across_A": 2.03, "contact_potential_eV": -0.36}, "standard_errors": {"work_of_separation_J_per_m2": 0.1, "contact_potential_eV": 0.04, "shortest_distance_across_A": 0.01}, "definitions": {"work_of_separation_J_per_m2": "The energy to part the interface into two relaxed slabs, with the film still strained.", "shortest_distance_across_A": "The shortest distance between an atom of the substrate and one of the film.", "contact_potential_eV": "The film's work function less the substrate's, on the bare faces that join.", "standard_errors": "Rough allowances for tied endings, a field in a slab, charge in r²SCAN's bands or a semimetal's gap on the k-mesh. They aren't statistical, and leave out the method's own error."}, "search": ["the learned potential PET-MAD, with D3's dispersion, relaxed 48 placings of 3 pairs of endings, and has a work of separation of 3.42 J/m² for this one", "Nb₃Al₂C ends, before relaxing and in one cell of its face, in NbAl, NbC at 0.6 Å, NbAl at 1.0 Å, NbAl at 1.9 Å", "TaC ends, before relaxing and in one cell of its face, in TaC, TaC at 2.2 Å"], "other_endings": ["in the same DFT with Nb₃Al₂C ending in NbC, NbAl at 0.5 Å, NbAl at 1.3 Å, NbC at 1.8 Å, which ranks 0.20 J/m² behind: contact potential −0.28 eV and work of separation 3.08 J/m², with a bare work function of 3.88 eV for Nb₃Al₂C and C–Al nearest across (its joined cell's furthest atom, of Al, moved 1.09 Å; less sure, for a rearranged bare slab)", "in the same DFT with Nb₃Al₂C ending in NbAl, NbAl at 0.9 Å, NbC at 1.4 Å, NbAl at 1.9 Å, which ranks 0.56 J/m² behind: contact potential −0.54 eV and work of separation 2.73 J/m², with a bare work function of 4.15 eV for Nb₃Al₂C and C–Al nearest across (its joined cell's furthest atom, of Al, moved 0.51 Å)", "another pair of endings ties with the first, in this ranking or in the potential's alone, so its values could have come first"], "bonding": "shortest distance across 2.03 Å (C–Al, the film's atom first); contacts within 1.17 times their covalent radii and 0.7 Å of both atoms' shortest: C–Al 2.0 per nm² at 2.03 Å, C–Nb 4.0 per nm² at 2.07–2.18 Å, Ta–C 2.0 per nm² at 2.30 Å, Ta–Al 2.0 per nm² at 2.93 Å, Ta–Nb 4.0 per nm² at 3.04–3.50 Å", "structure": {"cell_A": [[7.081, 0.0, 0.0], [0.0, 7.081, 0.0], [0.0, 0.0, 38.4]], "symbols": "Nb Al Nb C Al Nb Nb Al Nb C Al Nb Nb Al Nb C Al Nb Nb Al Nb C Al Nb Nb Al Nb C Al Nb Nb Al Nb C Al Nb Nb Al Nb C Al Nb Ta C Ta C Ta C Ta C Ta C Ta C Ta C Ta C Ta C Ta C Ta C Ta C Ta C Ta C Ta C Ta C Ta C Ta C Ta C Ta C Ta C Ta C Ta C Ta C Ta C Ta C Ta C Ta C Ta C Ta C", "substrate_atoms": 42, "positions_from_the_learned_potential_A": [[3.41, 2.7, 6.96], [5.87, 1.23, 7.06], [1.45, 0.4, 7.64], [4.4, 4.33, 7.46], [0.62, 3.1, 7.71], [6.03, 5.55, 7.96], [2.67, 5.02, 8.6], [4.02, 0.5, 8.76], [5.0, 3.2, 9.25], [0.83, 6.15, 9.1], [2.27, 2.28, 9.58], [6.77, 0.87, 9.77], [0.31, 4.46, 10.35], [4.8, 5.82, 10.54], [2.07, 6.78, 10.93], [6.23, 2.65, 10.95], [3.03, 4.06, 11.32], [4.43, 1.46, 11.54], [0.89, 2.09, 12.14], [6.58, 6.58, 12.32], [5.63, 3.86, 12.71], [2.66, 0.89, 12.71], [1.27, 4.81, 13.1], [3.86, 6.21, 13.26], [3.21, 2.66, 13.89], [5.85, 1.28, 14.09], [1.46, 0.31, 14.5], [4.41, 4.48, 14.43], [0.53, 3.05, 14.92], [6.26, 5.62, 15.07], [2.65, 4.99, 15.68], [4.05, 0.5, 15.77], [5.01, 3.24, 16.11], [0.91, 6.18, 16.34], [2.28, 2.24, 16.69], [6.83, 0.92, 16.84], [0.24, 4.48, 17.64], [4.88, 5.9, 17.51], [2.19, 6.78, 18.01], [5.87, 3.01, 18.05], [3.19, 4.07, 18.28], [4.56, 1.42, 18.33], [4.95, 1.17, 31.22], [7.08, 0.46, 31.44], [5.66, 3.29, 29.09], [4.95, 1.17, 29.17], [4.95, 1.17, 26.92], [2.83, 1.87, 26.92], [5.66, 3.29, 24.72], [4.95, 1.16, 24.71], [4.98, 1.15, 22.48], [5.65, 3.29, 22.49], [5.78, 3.29, 20.24], [4.94, 1.17, 20.35], [6.37, 5.42, 31.22], [1.41, 4.71, 31.44], [7.07, 0.46, 29.09], [6.36, 5.42, 29.17], [6.37, 5.42, 26.92], [4.24, 6.12, 26.92], [7.07, 0.46, 24.69], [6.36, 5.42, 24.68], [6.35, 5.41, 22.46], [7.08, 0.44, 22.42], [7.07, 0.43, 20.22], [6.38, 5.39, 20.08], [2.12, 6.83, 31.22], [4.24, 6.12, 31.44], [2.82, 1.87, 29.09], [2.12, 6.83, 29.17], [2.12, 6.83, 26.92], [7.07, 0.46, 26.92], [2.83, 1.87, 24.71], [2.11, 6.83, 24.68], [2.11, 6.82, 22.41], [2.83, 1.87, 22.5], [2.68, 1.93, 20.39], [2.11, 6.85, 20.19], [3.54, 4.0, 31.22], [5.66, 3.29, 31.44], [4.24, 6.12, 29.09], [3.53, 4.0, 29.17], [3.53, 4.0, 26.92], [1.41, 4.71, 26.92], [4.24, 6.13, 24.71], [3.53, 4.0, 24.71], [3.57, 4.01, 22.49], [4.24, 6.13, 22.46], [4.26, 6.09, 20.29], [3.55, 3.98, 20.27], [0.7, 2.59, 31.22], [2.83, 1.88, 31.44], [1.41, 4.71, 29.09], [0.7, 2.58, 29.17], [0.7, 2.58, 26.92], [5.66, 3.29, 26.92], [1.41, 4.71, 24.71], [0.7, 2.58, 24.72], [0.66, 2.59, 22.54], [1.41, 4.71, 22.5], [1.39, 4.73, 20.37], [0.7, 2.59, 20.27]], "relaxed_positions_A": [[3.41, 2.7, 6.96], [5.87, 1.23, 7.06], [1.45, 0.4, 7.64], [4.4, 4.33, 7.46], [0.62, 3.1, 7.71], [6.03, 5.55, 7.96], [2.67, 5.02, 8.6], [4.02, 0.5, 8.76], [5.0, 3.2, 9.25], [0.83, 6.15, 9.1], [2.27, 2.28, 9.58], [6.77, 0.87, 9.77], [0.31, 4.46, 10.35], [4.8, 5.82, 10.54], [2.07, 6.78, 10.93], [6.23, 2.65, 10.95], [3.03, 4.06, 11.32], [4.43, 1.46, 11.54], [0.89, 2.09, 12.14], [6.58, 6.58, 12.32], [5.63, 3.86, 12.71], [2.66, 0.89, 12.71], [1.27, 4.81, 13.1], [3.87, 6.22, 13.27], [3.23, 2.66, 13.9], [5.86, 1.29, 14.1], [1.46, 0.31, 14.51], [4.42, 4.48, 14.44], [0.54, 3.06, 14.92], [6.25, 5.64, 15.08], [2.66, 5.01, 15.69], [4.05, 0.53, 15.77], [5.01, 3.25, 16.14], [0.89, 6.18, 16.35], [2.28, 2.24, 16.69], [6.85, 0.94, 16.89], [0.23, 4.47, 17.62], [4.87, 5.89, 17.52], [2.16, 6.76, 18.09], [5.95, 2.9, 18.05], [3.15, 4.06, 18.31], [4.56, 1.39, 18.36], [4.96, 1.13, 31.28], [7.08, 0.42, 31.5], [5.66, 3.25, 29.15], [4.95, 1.12, 29.23], [4.95, 1.12, 26.98], [2.83, 1.83, 26.98], [5.67, 3.25, 24.77], [4.95, 1.12, 24.77], [4.96, 1.12, 22.52], [5.66, 3.25, 22.54], [5.79, 3.25, 20.32], [4.93, 1.12, 20.38], [6.37, 5.38, 31.28], [1.41, 4.67, 31.5], [7.08, 0.42, 29.15], [6.37, 5.37, 29.23], [6.37, 5.37, 26.98], [4.24, 6.08, 26.98], [7.07, 0.41, 24.75], [6.37, 5.37, 24.76], [6.37, 5.37, 22.55], [7.08, 0.41, 22.51], [7.07, 0.41, 20.34], [6.38, 5.36, 20.18], [2.12, 6.79, 31.28], [4.25, 6.08, 31.5], [2.83, 1.83, 29.15], [2.12, 6.79, 29.23], [2.12, 6.79, 26.98], [7.08, 0.42, 26.98], [2.83, 1.83, 24.76], [2.12, 6.79, 24.76], [2.12, 6.8, 22.51], [2.82, 1.83, 22.56], [2.71, 1.89, 20.44], [2.12, 6.79, 20.27], [3.54, 3.96, 31.28], [5.66, 3.25, 31.5], [4.24, 6.08, 29.15], [3.53, 3.96, 29.23], [3.54, 3.96, 26.98], [1.41, 4.66, 26.98], [4.25, 6.08, 24.76], [3.54, 3.96, 24.76], [3.57, 3.95, 22.53], [4.24, 6.08, 22.54], [4.29, 6.02, 20.38], [3.54, 3.95, 20.29], [0.71, 2.54, 31.28], [2.83, 1.83, 31.5], [1.41, 4.66, 29.15], [0.7, 2.54, 29.23], [0.7, 2.54, 26.98], [5.66, 3.25, 26.98], [1.41, 4.67, 24.76], [0.7, 2.54, 24.78], [0.66, 2.54, 22.59], [1.42, 4.67, 22.56], [1.37, 4.67, 20.43], [0.71, 2.54, 20.34]], "largest_force_eV_per_A": 0.035}, "run_times": ["structure search with the learned potential PET-MAD and D3 (102 atoms): 208 s on 16 vCPUs (AMD EPYC).", "r²SCAN+rVV10 relaxation of a slab in our DFT code, 7 runs (42 to 102 atoms): 33 to 215 s each on 16 vCPUs (AMD EPYC, Intel Xeon).", "r²SCAN+rVV10 single point of a slab in our DFT code, 7 runs (42 to 102 atoms): 30 to 245 s each on 16 vCPUs (AMD EPYC)."]}